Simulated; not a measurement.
{"formula": "Ba3CaGe2O8", "space_group": "P-3m1", "property": "lattice thermal conductivity", "of": {"temperature_K": 300}, "method": {"name": "harmonic phonons by finite displacements in r²SCAN", "program": "Our DFT code for the forces and phonopy 4.13 for the interpolation, with our own scripts for the force constants and sums", "known_error": "In our tests of r²SCAN, 11 of 136 crystals with a measured structure had an imaginary mode, and in 7 crystals whose lowest mode was at 20i to 73i cm⁻¹, VASP's lay within 9 cm⁻¹ of it."}, "notes": ["The remaining notes are on the crystal's structure and ground state.", "The gap in r²SCAN is typically 20 to 30% too narrow, by our tests."], "caution": "Some of these results are doubtful; see the notes after them.", "values": {"conductivity_W_per_m_K": null}, "structure": {"cell": {"a": 5.895, "c": 7.492}, "sites": [["Ba", "1a", 0, 0, 0], ["Ba", "2d", "1/3", "2/3", 0.3403], ["Ca", "1b", 0, 0, 0.5], ["Ge", "2d", "1/3", "2/3", 0.7861], ["O", "2d", "1/3", "2/3", 0.0158], ["O", "6i", 0.1744, 0.8256, 0.692]], "relaxed_in": "r²SCAN", "starting_structure": "a calculated one from the Alexandria database"}, "ground_state": {"method": "r²SCAN", "program": "our DFT code", "energy_above_hull_meV_per_atom": 0, "magnetic_order": "none"}, "notes_on_the_results": {"notes": ["No conductivity was calculated, since the Boltzmann equation needs every phonon to be real.", "There are imaginary modes at 3 of the 4 wavevectors that were calculated. The lowest calculated mode is 62i cm⁻¹ at A. It has 55% of its kinetic energy on O and 45% on Ba, and moves the atoms mostly perpendicular to c. O moves furthest. So the crystal would distort at 0 K, unless zero-point motion prevents it. Heat can make such a structure stable, which harmonic phonons can't show."]}, "run_times": {"this_property": ["Our DFT code, r²SCAN single point, 15 runs (14 atoms, 4×4×4 k-mesh): 7 to 22 s each on 4 vCPUs (AMD EPYC), summing to 3.8 min.", "Our DFT code, r²SCAN single point, 34 runs (28 atoms, 32 k-points): 8 to 14 s each on 16 vCPUs (AMD EPYC), summing to 6.7 min.", "Our DFT code, r²SCAN DFPT permittivity and Born charges with their ground state (14 atoms, 48 k-points, further k-points of its own for the field's response): 14 s on 16 vCPUs (AMD EPYC).", "phonopy, phonon spectrum and thermal properties from given force constants (14 atoms): 4 s on 4 vCPUs (AMD EPYC).", "phonopy, phonon density of states from given force constants (14 atoms): 2 s on 4 vCPUs (AMD EPYC).", "Together these used 2.1 vCPU-hours."]}}